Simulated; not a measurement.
{"film": "amorphous In–Ga oxide (In:Ga = 1:1)", "defect": "one F in place of an O", "series": "F atoms in place of O in amorphous In–Ga oxide (In:Ga = 1:1), from site to site", "method": "Plane-wave PAW DFT in our DFT code, at the one k-point (¼, ¼, ¼) and at the film's own fixed lattice. r²SCAN found the structures, with the middle of a smooth cutoff at 330 eV in the searches and then at 540 eV. HSE06, DD-PBE0 and HISS are single points at those structures, at 510 eV. DD-PBE0 has 1/ε∞ = 0.275 of exact exchange, by the film's calculated ε∞, and HISS is a double range-separated hybrid. An even number of electrons was relaxed without spin, and then tested for a lower magnetic state in r²SCAN, but not in the hybrids. \"HSE06, relaxed\" is no single point, but has each structure converged again in HSE06. At each charge DFT relaxed starting structures about the site. Where a first round of those gave a form of the wanted sort, with an even number of electrons, a learned potential proposed more. The lowest form of that sort was taken, which needn't be the lowest in the cell. Where hops were searched, it then settled, step by step, into any lower minimum that it reaches with its charge kept, either over less than 0.2 eV or, if that minimum is no hop away, by a way no higher than its lowest hop. The film wasn't annealed about it. At +1 it's the ion F⁻ at the chosen O's site, or within 2.5 Å of it. At −1, r²SCAN searched for a form that traps two further electrons on metals, of which one lies within 4.2 Å of that site or of the ion. Where there is none, or the level (+1/−1) lies over the conduction edge, it's a shallow donor as far as this search shows, and any such trap is at most metastable. Its starts had the ion at or beside its site, so that form and level are for an ion that has had no time to diffuse away. Parting into a neutral vacancy and a distant ion is often lower, and is estimated apart, where both were calculated. That adds the vacancy's formation energy to that of the added ion that is its cell's lowest in r²SCAN, with no interaction or barrier. Charge 0 wasn't searched, since all three traps of one electron that we tested gave it to the band in a larger cell. A formation energy has the Fermi level at the same method's conduction edge, counts F from ½F₂ and O from ½O₂ at rest, and has Kumagai and Oba's correction for a charge's images. A level (q/q′) is the Fermi level at which those charges' lowest forms tie. Unless they say otherwise, levels are counted from the same method's conduction edge in the perfect cell, with its atoms at rest, so a positive one is in the band. The valence edge is that cell's highest filled level, and a level under it means that the holes would rather be in the band. Two charges' forms may lie at different places, and what is calculated from both then includes the energy of that move. The edges are from a 2×2×2 mesh through Γ. Electrons that spread over more than a quarter of the atoms are the band's, and give no value. Atoms' charges and spins, lengths and harmonic wavenumbers are r²SCAN's, the last with all but the defect's own atoms held. A free energy adds the ideal gases, those atoms' modes and an O₂'s spin states, less the chosen O's three modes for each O of the film that those atoms include or replace, and no other change in the film's vibrations or edges. To see whether the glass itself had relaxed, each of r²SCAN's forms was undone and relaxed, which can miss a gain. A form one hop away wasn't, and may include one. It's the end of a hop that was recorded, and others may end lower. In, Ga and Zn count as bonded to O, F or N within 2.65, 2.35 and 2.5 Å, and to Cl within 0.35 more. Two anions are bonded within 2.1 Å, or 2.3 with Cl. A metal's count of O leaves out an added O₂. Its bond to O is broken or made if it passes that length by 0.15 Å on both sides. Coordinates are in Å from the middle of the defect's anions, or from the O that has most of a lone hole, as are a form's distances to the chosen site and to other forms. The film's change leaves out any atom that is added or taken out, with its bonds.", "film's_making": "The film is modelled by 8 cubic, periodic and stoichiometric cells of 180 atoms, with no surface and no hydrogen of their own. A learned potential cooled each from a melt, at 10 K/ps from 1,900 to 700 K, at no pressure. r²SCAN relaxed the cells to zero pressure, though a cube keeps a shear stress of about 1 GPa, and aged them: it put a vacancy (neutral, and +2) or a proton at each O, or a hydride beside each metal atom, relaxed, undid that and relaxed again, and kept any form that was over 0.04 eV lower with no O–O or metal–metal bond. A wider search can still find lower ones. A sputtered or ALD film isn't made so, and its structure may differ.", "known_errors": "At 30 sites of ten such defects in three compositions, r²SCAN's search was repeated with up to twice the starts and other random shakes. Of their 55 forms, 51 kept their energy within 0.05 eV. The other four differed by 0.3 to 0.5 eV (20 to 35% of r²SCAN's mean gap), two each way, so a search can miss a lower form. The two that fell were among the five traps beside F or Cl, so the level (+1/−1) may well be too high, there by 0.15 eV. In cells four times as large, relaxed again in r²SCAN at the lower cutoff and with no new search, 55 formation energies moved by 0.13 eV, and 39 levels by 0.12 (root mean squares; both about 9% of that gap). Those of charged added O, of two holes and of two trapped electrons moved by up to 0.5. At the same structures, 16 r²SCAN levels differed in VASP by 0.04 eV, and 47 formation energies by 0.08 (root mean squares; 3 and 6% of that gap). From each method's conduction edge, 27 two-electron levels of added O, and of N, F or Cl in an O's place, lay on average 0.60 eV higher in r²SCAN than in the RPA with G₀W₀'s edge, and 0.42 higher in HSE06 (20 and 14% of G₀W₀'s gap). DD-PBE0's and HISS's differed from the RPA's by 2 and 4% of it (root mean squares).", "lab_check": "No energy or level of this defect in an amorphous film was compared with a measurement, so those and their trends with composition are unchecked. In crystals, the enthalpies of making ZnF₂ and GaF₃ from their metals' oxides and F₂, with O₂ given off, were compared with measured ones, at 298 K and with r²SCAN's harmonic modes. HSE06's were 2.5% off (0.05 eV for each F; a root mean square), within our bar of 0.2 eV, r²SCAN's and DD-PBE0's 3%, and HISS's 6%. In crystalline In₂O₃ and ZnO, r²SCAN's search found no form that traps further electrons. That agrees with measured films of In₂O₃ and (Mg,Zn)O, in which F is a shallow donor, though most of their F gives no carrier. HSE06's gap of amorphous InGaZnO₄ is 21% under measured ones, and DD-PBE0's and HISS's are 8 to 9% over.", "cell": {"atoms": "In36 Ga36 O108", "side_Å": 13.2, "film's_density_g/cm³": 6.02}, "site": "cell 3, site 111 (InGa2), an O that was chosen at random, apart from its cell's others", "that_O_in_the_perfect_film": {"its_metals_(and_how_many_O_each_has)": "Ga at 1.84 Å (4 O), Ga at 1.84 Å (4 O), In at 2.18 Å (6 O)", "Bader_charge_e": -1.32, "electron's_potential_energy_over_the_mean_at_O_eV": -0.13, "atoms_within_3.5_Å_of_it_xyz": "O 0.00 0.00 0.00; Ga -0.49 -1.71 0.47; Ga 0.39 0.63 -1.69; In -1.07 0.97 1.63; O -1.33 -1.05 2.12; O 2.18 0.03 -1.72; O -2.75 0.75 0.26; O -0.79 0.05 -2.96; O 0.89 2.40 -1.73; O 0.71 -2.61 1.49; O -1.51 -2.63 -0.71; O -1.25 2.89 0.55; O 0.45 1.47 2.94; O 2.65 2.15 0.69"}, "cell's_gap_eV": {"r²SCAN": 1.75, "HSE06": 2.8, "DD-PBE0": 3.75, "HISS": 3.79, "HSE06, relaxed": 2.83}, "calculated_static_permittivity_in_the_correction": 12.9, "charges": [{"charge": "+1", "starting_structures": "26", "it_is": "a fluoride ion", "its_anions": [{"atom": "F", "its_metals_(and_how_many_O_each_has)": "Ga at 1.87 Å (3 O), In at 2.19 Å (5 O)", "Bader_charge_e": -0.79}], "from_the_chosen_site_Å": 0.17, "film's_change": {"furthest_move": "O by 1.12 Å", "move_over_0.5_Å": "3 O and 3 Ga", "bonds_broken": "2 In–O and 4 Ga–O", "bonds_made": "1 In–O and 3 Ga–O"}, "atoms_within_3.5_Å_xyz": "F 0.00 0.00 0.00; Ga 0.42 0.47 -1.76; In -1.17 0.77 1.68; O 2.15 -0.22 -1.61; O -1.52 -1.25 2.01; O -2.75 0.61 0.21; Ga -0.92 -2.60 0.85; O 0.94 2.21 -1.70; O -1.24 2.72 0.56; O -0.82 -0.11 -2.94; O 0.41 1.39 2.87; O -1.69 -2.68 -0.77; In 0.84 3.16 0.13; O 0.70 -2.77 1.64; O 2.65 1.96 0.73", "its_own_atoms'_wavenumbers_cm⁻¹": [482, 239, 155], "formation_energy_eV": {"r²SCAN": -0.56, "HSE06": -0.38, "DD-PBE0": 0.0, "HISS": -0.04, "HSE06, relaxed": -0.35}, "of_which_the_images'_correction_in_r²SCAN_eV": 0.09, "to_add_for_a_free_energy_eV": {"against": "1 bar of F₂ and 0.2 bar of O₂"}}, {"charge": "−1", "starting_structures": "42, of which 21 shared their charge with a band, or had no bond to hold it", "it_is": "a fluoride ion, with two electrons trapped near it", "its_anions": [{"atom": "F", "its_metals_(and_how_many_O_each_has)": "Ga at 1.95 Å (3 O), In at 2.23 Å (5 O), Ga at 2.24 Å (2 O)", "Bader_charge_e": -0.81}], "trapped_electrons": {"of_the_highest_filled_level": "Ga with 2 O has 28% (and gains 0.78 e), In with 5 O has 12% (and gains 0.29 e)", "closest_of_those_metals": "Ga–In at 2.72 Å, against 4.14 in the perfect film"}, "from_the_chosen_site_Å": 0.22, "film's_change": {"furthest_move": "Ga by 1.14 Å", "move_over_0.5_Å": "1 Ga and 1 O", "bonds_broken": "1 Ga–O"}, "atoms_within_3.5_Å_xyz": "F 0.00 0.00 0.00; Ga 0.39 0.61 -1.81; In -1.23 0.72 1.72; Ga 0.24 -2.21 -0.24; O -2.74 0.50 0.21; O 2.16 0.05 -1.81; O 0.74 2.38 -1.66; O -0.87 -0.10 -2.90; O -1.35 2.66 0.63; O -1.43 -1.12 2.47; O 0.69 -2.71 1.46; O 0.35 1.34 2.91; In 0.73 3.21 0.22; O 2.59 1.96 0.75; O -1.40 -2.94 -0.75", "its_own_atoms'_wavenumbers_cm⁻¹": [400, 230, 161], "trapped_electrons'_Kohn–Sham_level_from_the_conduction_edge_eV": {"r²SCAN": -0.32, "HSE06": -0.88, "DD-PBE0": -1.71, "HISS": -1.4, "HSE06, relaxed": -0.98}, "formation_energy_eV": {"r²SCAN": 1.13, "HSE06": 1.0, "DD-PBE0": 0.61, "HISS": 0.78, "HSE06, relaxed": 0.97}, "of_which_the_images'_correction_in_r²SCAN_eV": 0.09, "to_add_for_a_free_energy_eV": {"against": "1 bar of F₂ and 0.2 bar of O₂"}}], "between_the_charges'_forms_in_r²SCAN_Å": {"+1 and −1": 0.1}, "levels_from_the_conduction_edge_eV": {"(+1/−1)": {"r²SCAN": 0.84, "HSE06": 0.69, "DD-PBE0": 0.31, "HISS": 0.41, "HSE06, relaxed": 0.66}}, "stablest_of_these_charges_at_the_conduction_edge,_before_any_hop": {"r²SCAN": "+1", "HSE06": "+1", "DD-PBE0": "+1", "HISS": "+1", "HSE06, relaxed": "+1"}, "those_methods_agree_on_it": true, "formation_energy_of_this_site's_bare_vacancy,_before_any_settling_elsewhere,_by_charge_eV": {"+2": {"r²SCAN": 3.59, "HSE06": 3.71, "DD-PBE0": 4.5, "HISS": 4.59, "HSE06, relaxed": 3.78}, "0": {"r²SCAN": 4.1, "HSE06": 3.99, "DD-PBE0": 4.06, "HISS": 4.52, "HSE06, relaxed": 4.0}}, "energy_of_filling_it_from_½F₂,_with_electrons_at_the_conduction_edge_eV": {"from charge 0 to +1": {"r²SCAN": -4.66, "HSE06": -4.37, "DD-PBE0": -4.07, "HISS": -4.56, "HSE06, relaxed": -4.35}, "from charge +2 to +1": {"r²SCAN": -4.15, "HSE06": -4.09, "DD-PBE0": -4.5, "HISS": -4.63, "HSE06, relaxed": -4.12}}, "if_it_parts_into_that_vacancy_and_a_distant_ion": {"added_ions_compared_in_this_cell": 2, "formation_energy_of_the_lowest_at_−1_eV": {"r²SCAN": -3.28, "HSE06": -3.15, "DD-PBE0": -3.58, "HISS": -3.71, "HSE06, relaxed": -3.17}, "its_sum_with_the_neutral_vacancy's_eV": {"r²SCAN": 0.82, "HSE06": 0.85, "DD-PBE0": 0.49, "HISS": 0.8, "HSE06, relaxed": 0.83}, "that_sum_over_the_searched_form_at_−1_eV": {"r²SCAN": -0.31, "HSE06": -0.15, "DD-PBE0": -0.13, "HISS": 0.02, "HSE06, relaxed": -0.14}, "level_(+1/−1)_with_that_sum,_from_the_conduction_edge_eV": {"r²SCAN": 0.69, "HSE06": 0.61, "DD-PBE0": 0.24, "HISS": 0.42, "HSE06, relaxed": 0.59}}, "notes": ["At charge +1, this is the form into which it settled while its hops were searched, 0.03 eV under the first search's lowest in r²SCAN. ", "At charge −1, in r²SCAN, the highest filled level lies within 0.55 eV of the conduction edge, so in a larger cell the band may take its electrons.", "At charge +1, the film doesn't go back once the defect is undone, but in r²SCAN stays 0.11 eV over where it began.", "In r²SCAN, HSE06, DD-PBE0, HISS and relaxed HSE06 it's a shallow donor here, unless the ion can leave its site behind, and this form at −1 is at most metastable."], "note_on_the_runs": "A run of rough relaxations has up to four, with the time of all and the steps of the longest.", "run_times": ["rough r²SCAN relaxations of a search, in our DFT code, 30 runs (180 atoms): 102 to 3,436 s each on 4 vCPUs (AMD EPYC, Intel Xeon).", "relaxations with a learned potential, and not DFT (180 atoms): 6 s on one shared H100.", "r²SCAN relaxation and single point, in our DFT code, 4 runs (180 atoms): 285 to 378 s each on 8 vCPUs (AMD EPYC, Intel Xeon).", "single points in HSE06, DD-PBE0, HISS, with the search for lower states, in our DFT code, 3 runs (180 atoms): 43 to 64 s each on one H100.", "HSE06 relaxation and single point, in our DFT code, 3 runs (180 atoms): 28 to 41 s each on one H100.", "r²SCAN force constants by finite differences, in our DFT code, 4 runs (180 atoms): 199 to 475 s each on 8 vCPUs (AMD EPYC, Intel Xeon).", "the molecule F₂ in each method, with its modes, in our DFT code (2 atoms): 213 s on 8 vCPUs (Intel Xeon).", "the molecule O₂ in each method, in our DFT code (2 atoms): 256 s on 8 vCPUs (AMD EPYC).", "rough r²SCAN relaxations of a search, in our DFT code (180 atoms): 62 s on 8 vCPUs (AMD EPYC).", "r²SCAN relaxation and single point, in our DFT code (180 atoms): 14 s on one H200.", "single points in HSE06, DD-PBE0, HISS, with the search for lower states, in our DFT code (180 atoms): 44 s on one H200.", "HSE06 relaxation and single point, in our DFT code (180 atoms): 23 s on one H200.", "single points in r²SCAN, HSE06, DD-PBE0, HISS, with the search for lower states, in our DFT code (180 atoms): 140 s on one H200.", "single points in HSE06, with the search for lower states, in our DFT code (180 atoms): 39 s on one H200."]}